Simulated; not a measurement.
{"formula": "ZnAl10O16", "space_group": "R3m", "property": "point defect", "of": {"defect": "In on Zn's site"}, "method": {"name": "HSE06 supercell at one k-point, with the atoms held where r²SCAN left them after a search in PBEsol, and corrected for its size", "program": "VASP 6.6.1, with our DFT code for the band gap and the permittivities, and pydefect 0.10.1 for the correction"}, "notes": ["Charges from +1 to −1 were calculated, in a supercell of 81 atoms whose images lie 9.6 Å apart. There, at one mean-value k-point, away from Γ, VASP relaxed eleven defect structures with PBEsol, and then, with r²SCAN, the best at each charge that the defect held. A relaxation stops, often at its first step in the second functional, once it is predicted to gain under 4 meV more in the first or 8 meV in the second, and that gain is counted. One that runs out of steps may have up to 50 meV left. The size correction (after Kumagai and Oba) uses a static permittivity of 8.4 to 8.6 by axis.", "But for a few atoms, the crystal's cell is nearly 2 copies of a smaller one. The smaller cell's bands and phonon branches are folded into this one's zone, so a gap may be direct, or a state or mode lie at Γ, only by that folding.", "Only the nearest neighbours are listed, so longer bonds may be left out.", "The remaining notes are on the crystal's structure and ground state.", "The gap in r²SCAN is typically 20 to 30% too narrow, by our tests."], "caution": "Some of these results are doubtful; see the notes after them.", "structure": {"cell": {"a": 5.656, "c": 27.116}, "sites": [["Zn", "3a", 0, 0, 0.0002], ["Al", "3a", 0, 0, 0.1185], ["Al", "3a", 0, 0, 0.3118], ["Al", "3a", 0, 0, 0.5001], ["Al", "3a", 0, 0, 0.6213], ["Al", "9b", 0.1615, 0.8385, 0.8895], ["Al", "9b", 0.1686, 0.8314, 0.3968], ["O", "3a", 0, 0, 0.1874], ["O", "3a", 0, 0, 0.4344], ["O", "3a", 0, 0, 0.6878], ["O", "3a", 0, 0, 0.9273], ["O", "9b", 0.1542, 0.8458, 0.2676], ["O", "9b", 0.165, 0.835, 0.7629], ["O", "9b", 0.166, 0.834, 0.5237], ["O", "9b", 0.1875, 0.8125, 0.0217]], "relaxed_in": "r²SCAN", "starting_structure": "a calculated one from the Materials Project"}, "values": {"host_band_gap_eV": 6.41, "stable_charges": [1, 0, -1], "transition_levels": [{"charges": "+1/0", "above_valence_band_eV": 5.58, "below_conduction_band_eV": 0.82}, {"charges": "0/-1", "above_valence_band_eV": 6.08, "below_conduction_band_eV": 0.33}]}, "ground_state": {"method": "r²SCAN", "program": "our DFT code", "energy_above_hull_meV_per_atom": 29, "magnetic_order": "none"}, "notes_on_the_results": {"notes": ["VASP then ran HSE06 on three of the defect's structures and on the perfect cell, with the atoms held. Those are the states that were stable in r²SCAN or might become so, and the hybrid hasn't tested any other charge. The valence-band top is the perfect cell's highest level, moved by r²SCAN's step from its k-point to the true top, and the gap of 6.4 eV is HSE06's by our DFT code.", "As the Fermi level rises through the gap, the defect's charge goes from +1 to 0, then −1. (+1/0) lies 5.58 eV above the valence-band top and 0.82 eV below the conduction-band bottom. (0/−1) lies 6.08 eV above the valence-band top and 0.33 eV below the conduction-band bottom.", "Counting from the valence-band top, the study from r²SCAN's energies, in the same gap, has (+1/0) at 5.58 eV; (0/−1) at 6.10 eV.", "At a charge of +1, it has 4 O at 1.99 to 2.05 Å, where Zn had 4 O at 1.93 to 1.98 Å. At a charge of 0, with one unpaired electron and 43% of the atoms' spin on one In, it has 4 O at 2.07 to 2.13 Å, where Zn had 4 O at 1.93 to 1.98 Å. At a charge of −1, it has 4 O at 2.15 to 2.20 Å, where Zn had 4 O at 1.93 to 1.98 Å.", "HSE06 often makes so wide a gap too narrow, by a few tenths of an eV or, in the widest, by over 2 eV, so levels may lie further from one edge or both than is given, and one just inside the true gap may be missed."], "on_the_method": {"known_error": "Twenty donors' levels were 0.13 eV from measured ones on average, but the eight deeper than 0.1 eV were 0.3 off and the worst 1.2."}}, "run_times": {"this_property": ["Our DFT code, r²SCAN single point (27 atoms, 32 k-points): 10 s on 4 vCPUs (Intel Xeon Platinum 8488C).", "Our DFT code, HSE06 single point with band energies (27 atoms, 25 k-points, bands at 1 k-point): 41 s on 16 vCPUs (AMD EPYC).", "Our DFT code, r²SCAN single point with band energies (27 atoms, 108 k-points, bands at 4 k-points): 18 s on 4 vCPUs (AMD EPYC).", "Our DFT code, r²SCAN DFPT Γ-point phonons, permittivity and Born charges with their ground state (27 atoms, 32 k-points, further k-points of its own for the field's response): 43 s on 16 vCPUs (AMD EPYC).", "pydefect, finite-size charge corrections, 12 runs: 2 s each on 4 vCPUs (AMD EPYC), summing to 24 s.", "Its runs, timed or not, include those on the perfect crystal, and the semilocal search for the defect's structures."]}}